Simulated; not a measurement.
{"formula": "Na4FeO4", "space_group": "P-1", "property": "magnetic ground state among collinear orders", "method": {"name": "r²SCAN+U (U = 2.5 eV on Fe)", "program": "dft", "known_error": "On oxides and halides with a U in our tests, it told rightly whether a magnet has a net moment or is an antiferromagnet in 158 of 184, missed measured ordered moments by 0.3 μB on average, and gave an order to 10 of 11 that really have none. Its competing phases and elements may have used one too. Put on one zero, their energies agreed within 0.13 meV per atom in nine of ten, but about one magnetic run in fifty ended in another state."}, "notes": ["The moments are spins alone, and a site's is that within a sphere whose radius is about 0.4 of its atom's shortest bond.", "A label such as O1 counts that element's sites, in the structure's order.", "In our tests on oxides, the gap in r²SCAN with a U missed measured ones by 0.5 eV on average, and was about as often too wide as too narrow."], "caution": "Some of these results are doubtful; see the notes after them.", "values": {"magnetic_order": "antiferromagnetic", "kind_of_order_is_decided_in_this_method": true, "net_moment_μB_per_formula_unit": 0.0, "site_moments_μB": {"Fe": [3.06, -3.06], "O1": [0.1, -0.1], "O2": [0.11, -0.11], "O3": [0.1, -0.1], "O4": [0.11, -0.11]}, "list_of_orders": [{"order": "the ground state's order (spins opposed in none of the Fe–Fe pairs at 4.73 Å, all at 4.85 Å, all at 5.08 Å and none at 5.26 Å)", "energy_meV_per_magnetic_atom": -4.0}, {"order": "spins opposed in none of the Fe–Fe pairs at 4.73 Å, all at 4.85 Å, all at 5.08 Å and all at 5.26 Å", "energy_meV_per_magnetic_atom": -3.8}, {"order": "spins opposed in none of the Fe–Fe pairs at 4.73 Å, all at 4.85 Å, none at 5.08 Å and none at 5.26 Å", "energy_meV_per_magnetic_atom": -3.5}, {"order": "spins opposed in all of the Fe–Fe pairs at 4.73 Å, none at 4.85 Å, all at 5.08 Å and none at 5.26 Å", "energy_meV_per_magnetic_atom": -3.5}, {"order": "parallel spins", "energy_meV_per_magnetic_atom": 0}]}, "structure": {"cell": {"a": 5.728, "b": 5.734, "c": 8.14, "alpha": 72.28, "beta": 88.15, "gamma": 69.52}, "sites": [["Na", "2i", 0.2093, 0.0967, 0.3652], ["Na", "2i", 0.2295, 0.7504, 0.1655], ["Na", "2i", 0.2614, 0.2977, 0.9814], ["Na", "2i", 0.2774, 0.4519, 0.567], ["Fe", "2i", 0.2796, 0.9085, 0.748], ["O", "2i", 0.0297, 0.1888, 0.615], ["O", "2i", 0.0984, 0.7443, 0.8918], ["O", "2i", 0.4744, 0.0671, 0.7991], ["O", "2i", 0.4946, 0.3364, 0.3278]], "relaxed_in": "r²SCAN+U (U = 2.5 eV on Fe)", "starting_structure": "a measured one from the Crystallography Open Database"}, "measured": ["The measured magnetic order is antiferromagnetic, collinear, with a doubled cell, at 2 K, by neutron diffraction, on a powder (Jeannot et al., Journal of Solid State Chemistry, 2002).", "The measured ordered moment of its Fe atoms is 3.36 ± 0.12 μB, at 2 K, by neutron diffraction, on a powder (Jeannot et al., Journal of Solid State Chemistry, 2002).", "A real order can be non-collinear, or repeat over a longer distance than any of the few arrangements that are calculated.", "An ordered moment that is measured by neutrons includes the orbital part, and in an antiferromagnet is lowered by zero-point fluctuations of the spins, while a calculated one is the spin within a sphere."], "ground_state": {"method": "r²SCAN+U", "program": "dft", "energy_above_hull_meV_per_atom": 0}, "notes_on_the_results": {"notes": ["By their coarse meshes of k-points, the list's energies can be several meV off.", "Spins are parallel out to 4.73 Å, and opposed in all of the Fe–Fe pairs at 4.85 Å and in all at 5.08 Å. The spins form alternating (101) layers, 4.2 Å apart.", "This is the lowest state found from 17 collinear starts. The list's distances and energies, per Fe, are from rougher runs with fewer k-points, on the structure relaxed from parallel spins. With the full k-points, and relaxed only where that promised a gain, this state lies 4.0 meV per Fe below parallel spins. Relaxing this order promised next to no gain, so its structure is the one to which the parallel start relaxed. The list leaves out further states, from −3.1 up.", "The electrons with a U may settle in several states, and this is the lowest that a search found in this cell."]}}